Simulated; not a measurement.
{"formula": "Ag2PdF6", "space_group": "P-31m", "property": "band gap under pressure", "method": {"name": "r²SCAN, from cells of slightly less and more volume with the shape and atoms relaxed, at 0 K", "program": "dft", "known_error": "In our tests of r²SCAN on nine mostly stiff crystals without moments, the gap's dE/d ln V was on average 1.0 eV from the measured one and its dE/dP 7 meV per GPa, though a soft crystal's error per GPa can be many times that."}, "notes": ["The remaining notes are on the crystal's structure and ground state.", "r²SCAN puts Cu's and Ag's filled d levels too high, so such a compound's gap is typically 1 to 2 eV too narrow, and can close."], "values": {"gap_slope_with_pressure_meV_per_GPa": -18.6, "gap_slope_with_log_volume_eV": 1.42, "least_direct_gap_slope_with_log_volume_eV": 1.4, "hydrostatic_bulk_modulus_GPa": 76.4}, "structure": {"cell": {"a": 5.489, "c": 4.889}, "sites": [["Ag", "2c", "1/3", "2/3", 0], ["Pd", "1b", 0, 0, 0.5], ["F", "6k", 0.2909, 0, 0.2701]], "relaxed_in": "r²SCAN", "starting_structure": "a guess, made by putting other elements into another crystal's structure, and relaxing or resizing it with learned potentials"}, "ground_state": {"method": "r²SCAN", "program": "dft", "energy_above_hull_meV_per_atom": 0, "band_gap_eV": 1.25, "magnetic_order": "none"}, "notes_on_the_results": {"notes": ["With 2% less and more volume (steps of 0.02 in ln V), and the shape and atoms relaxed, the pressure changes by +1.62 and −1.44 GPa, which is a bulk modulus of 76.4 GPa. Each 1% of volume changes a by 0.39% and c by 0.21%.", "The r²SCAN gap changes by −27 meV when squeezed and by +30 meV when stretched, so dE/d ln V is 1.42 eV and dE/dP is −18.6 meV per GPa.", "The least direct gap changes by −26 meV when squeezed and by +30 meV when stretched, so its dE/d ln V is 1.40 eV and its dE/dP is −18.3 meV per GPa.", "The remaining notes are on the crystal's structure and ground state.", "The crystal's relaxation began in space group P-3 with 9 atoms in the primitive cell, and ended within 0.03 Å of the higher symmetry of space group P-31m."]}, "run_times": {"this_property": ["r²SCAN relaxation in a fixed cell, 7 runs (9 atoms, 324 k-points): from 7 s (1 step) to 13 s (4 steps) on 16 vCPUs (Intel Xeon), summing to 63 s.", "r²SCAN single point with band energies, 3 runs (9 atoms, bands at 53 k-points): from 13 s (80 k-points) to 14 s (81 k-points) on 4 vCPUs (Intel Xeon), summing to 41 s.", "Together these used 20 vCPU-minutes."]}}